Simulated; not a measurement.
{"formula": "SrAg2NiF6", "space_group": "P2_1/c", "property": "infrared spectrum", "method": {"name": "r²SCAN+U (U = 2.4 eV on Ni), from the harmonic vibrations at Γ and the Born charges, with those charges from Berry phases, and with the electronic permittivity in HSE06", "program": "dft", "known_error": "In our tests of r²SCAN on 200 measured infrared and Raman lines of 41 crystals, half of the frequencies were within 1.6% and nine in ten within 7%, soft ones worst, but no intensity was compared with a measurement; none of those tests was on a magnet."}, "notes": ["In our tests HSE06's electronic permittivity was 5% below the measured one in MnO, and 7 to 25% below PBEsol+U's in four oxides.", "By symmetry, the optical modes are 12Ag + 12Bg, seen in Raman spectra alone; and 17Au + 16Bu, seen in infrared spectra alone.", "Only a few kinds of bond are examined in naming a mode's motion, so it may also stretch others.", "The lines are at their harmonic, transverse frequencies. Stability away from Γ wasn't calculated. Intensities are areas, averaged over directions and for a mole of the formula as it's written. A relative one has the largest as 100, and is null where symmetry forbids the line. Brackets give the direction of the field that is absorbed. Only the main shares of the kinetic energy are given.", "The remaining notes are on the crystal's structure and ground state.", "In our tests on five chlorides and bromides, the gap in r²SCAN with a U was up to 1.5 eV too narrow. We have tested no fluoride, whose gap may be several eV too narrow.", "r²SCAN+U can choose the wrong magnetic order, or give one to a crystal that really has none."], "caution": "Some of these results are doubtful; see the notes after them.", "values": {"infrared_active_lines": 33, "strongest_line_cm-1": 382, "its_intensity_km_per_mol": 262, "total_intensity_km_per_mol": 1970, "highest_polar_longitudinal_frequency_cm-1": 467, "lines": [{"frequency_cm-1": 46, "symmetry": "Au (∥ b)", "relative_intensity": 0, "raman_active": false, "kinetic_energy": "Ag 66%, F 19%"}, {"frequency_cm-1": 53, "symmetry": "Ag", "relative_intensity": null, "raman_active": true, "kinetic_energy": "Ag 80%, F 20%"}, {"frequency_cm-1": 55, "symmetry": "Bg", "relative_intensity": null, "raman_active": true, "kinetic_energy": "Ag 53%, F 47%"}, {"frequency_cm-1": 58, "symmetry": "Au (∥ b)", "relative_intensity": 3, "raman_active": false, "kinetic_energy": "Ag 62%, Sr 22%"}, {"frequency_cm-1": 63, "symmetry": "Bu (⊥ b)", "relative_intensity": 10, "raman_active": false, "kinetic_energy": "F 41%, Sr 36%"}, {"frequency_cm-1": 66, "symmetry": "Ag", "relative_intensity": null, "raman_active": true, "kinetic_energy": "F 73%, Ag 27%", "motion": "turns NiF₆ groups"}, {"frequency_cm-1": 68, "symmetry": "Bu (⊥ b)", "relative_intensity": 4, "raman_active": false, "kinetic_energy": "Ag 70%, F 18%"}, {"frequency_cm-1": 71, "symmetry": "Ag", "relative_intensity": null, "raman_active": true, "kinetic_energy": "Ag 91%"}, {"frequency_cm-1": 75, "symmetry": "Bg", "relative_intensity": null, "raman_active": true, "kinetic_energy": "Ag 82%, F 18%"}, {"frequency_cm-1": 83, "symmetry": "Au (∥ b)", "relative_intensity": 0, "raman_active": false, "kinetic_energy": "Sr 32%, Ag 32%, F 20%"}, {"frequency_cm-1": 84, "symmetry": "Bg", "relative_intensity": null, "raman_active": true, "kinetic_energy": "F 51%, Ag 49%"}, {"frequency_cm-1": 85, "symmetry": "Bu (⊥ b)", "relative_intensity": 8, "raman_active": false, "kinetic_energy": "Ag 42%, Sr 33%, F 16%"}, {"frequency_cm-1": 87, "symmetry": "Au (∥ b)", "relative_intensity": 0, "raman_active": false, "kinetic_energy": "Sr 48%, Ag 23%, F 17%"}, {"frequency_cm-1": 98, "symmetry": "Ag", "relative_intensity": null, "raman_active": true, "kinetic_energy": "Ag 61%, F 39%"}, {"frequency_cm-1": 98, "symmetry": "Bu (⊥ b)", "relative_intensity": 7, "raman_active": false, "kinetic_energy": "Ag 49%, Sr 27%, F 16%"}, {"frequency_cm-1": 98, "symmetry": "Bg", "relative_intensity": null, "raman_active": true, "kinetic_energy": "Ag 87%"}, {"frequency_cm-1": 108, "symmetry": "Au (∥ b)", "relative_intensity": 0, "raman_active": false, "kinetic_energy": "Sr 37%, F 28%, Ag 24%"}, {"frequency_cm-1": 123, "symmetry": "Bg", "relative_intensity": null, "raman_active": true, "kinetic_energy": "F 87%", "motion": "turns NiF₆ groups"}, {"frequency_cm-1": 124, "symmetry": "Ag", "relative_intensity": null, "raman_active": true, "kinetic_energy": "F 67%, Ag 33%"}, {"frequency_cm-1": 130, "symmetry": "Au (∥ b)", "relative_intensity": 6, "raman_active": false, "kinetic_energy": "F 58%, Ag 24%"}, {"frequency_cm-1": 133, "symmetry": "Bu (⊥ b)", "relative_intensity": 26, "raman_active": false, "kinetic_energy": "F 46%, Sr 38%"}, {"frequency_cm-1": 136, "symmetry": "Au (∥ b)", "relative_intensity": 3, "raman_active": false, "kinetic_energy": "F 84%", "motion": "bends NiF₆ groups"}, {"frequency_cm-1": 149, "symmetry": "Bu (⊥ b)", "relative_intensity": 57, "raman_active": false, "kinetic_energy": "F 63%, Sr 26%"}, {"frequency_cm-1": 155, "symmetry": "Au (∥ b)", "relative_intensity": 32, "raman_active": false, "kinetic_energy": "F 66%, Ni 18%"}, {"frequency_cm-1": 174, "symmetry": "Bu (⊥ b)", "relative_intensity": 18, "raman_active": false, "kinetic_energy": "F 57%, Sr 23%"}, {"frequency_cm-1": 175, "symmetry": "Ag", "relative_intensity": null, "raman_active": true, "kinetic_energy": "F 99%", "motion": "bends NiF₆ groups"}, {"frequency_cm-1": 179, "symmetry": "Bg", "relative_intensity": null, "raman_active": true, "kinetic_energy": "F 92%", "motion": "turns NiF₆ groups"}, {"frequency_cm-1": 183, "symmetry": "Bu (⊥ b)", "relative_intensity": 18, "raman_active": false, "kinetic_energy": "F 62%, Ni 19%, Sr 17%", "motion": "bends NiF₆ groups"}, {"frequency_cm-1": 187, "symmetry": "Au (∥ b)", "relative_intensity": 9, "raman_active": false, "kinetic_energy": "F 47%, Sr 25%, Ni 24%"}, {"frequency_cm-1": 193, "symmetry": "Au (∥ b)", "relative_intensity": 20, "raman_active": false, "kinetic_energy": "F 37%, Ni 27%, Sr 26%"}, {"frequency_cm-1": 200, "symmetry": "Bu (⊥ b)", "relative_intensity": 13, "raman_active": false, "kinetic_energy": "F 53%, Ni 24%"}, {"frequency_cm-1": 220, "symmetry": "Bg", "relative_intensity": null, "raman_active": true, "kinetic_energy": "F 97%", "motion": "bends NiF₆ groups"}, {"frequency_cm-1": 231, "symmetry": "Au (∥ b)", "relative_intensity": 32, "raman_active": false, "kinetic_energy": "F 90%", "motion": "bends NiF₆ groups"}, {"frequency_cm-1": 235, "symmetry": "Ag", "relative_intensity": null, "raman_active": true, "kinetic_energy": "F 96%"}, {"frequency_cm-1": 247, "symmetry": "Au (∥ b)", "relative_intensity": 32, "raman_active": false, "kinetic_energy": "Ni 45%, F 43%", "motion": "bends NiF₆ groups"}, {"frequency_cm-1": 248, "symmetry": "Ag", "relative_intensity": null, "raman_active": true, "kinetic_energy": "F 99%", "motion": "bends NiF₆ groups"}, {"frequency_cm-1": 251, "symmetry": "Ag", "relative_intensity": null, "raman_active": true, "kinetic_energy": "F 98%", "motion": "bends NiF₆ groups"}, {"frequency_cm-1": 256, "symmetry": "Bu (⊥ b)", "relative_intensity": 21, "raman_active": false, "kinetic_energy": "Ni 45%, F 36%, Sr 18%", "motion": "bends NiF₆ groups"}, {"frequency_cm-1": 259, "symmetry": "Bu (⊥ b)", "relative_intensity": 56, "raman_active": false, "kinetic_energy": "F 58%, Ni 29%", "motion": "bends NiF₆ groups"}, {"frequency_cm-1": 265, "symmetry": "Bg", "relative_intensity": null, "raman_active": true, "kinetic_energy": "F 96%", "motion": "bends NiF₆ groups"}, {"frequency_cm-1": 276, "symmetry": "Bu (⊥ b)", "relative_intensity": 59, "raman_active": false, "kinetic_energy": "F 64%, Ni 28%", "motion": "bends NiF₆ groups"}, {"frequency_cm-1": 281, "symmetry": "Au (∥ b)", "relative_intensity": 0, "raman_active": false, "kinetic_energy": "F 54%, Ni 34%", "motion": "bends NiF₆ groups"}, {"frequency_cm-1": 286, "symmetry": "Bu (⊥ b)", "relative_intensity": 6, "raman_active": false, "kinetic_energy": "F 86%", "motion": "bends NiF₆ groups"}, {"frequency_cm-1": 302, "symmetry": "Bg", "relative_intensity": null, "raman_active": true, "kinetic_energy": "F 100%", "motion": "bends NiF₆ groups"}, {"frequency_cm-1": 321, "symmetry": "Au (∥ b)", "relative_intensity": 0, "raman_active": false, "kinetic_energy": "F 77%, Sr 16%", "motion": "bends NiF₆ groups"}, {"frequency_cm-1": 326, "symmetry": "Ag", "relative_intensity": null, "raman_active": true, "kinetic_energy": "F 100%", "motion": "stretches Ni–F antisymmetrically"}, {"frequency_cm-1": 344, "symmetry": "Bg", "relative_intensity": null, "raman_active": true, "kinetic_energy": "F 100%", "motion": "stretches Ni–F antisymmetrically"}, {"frequency_cm-1": 349, "symmetry": "Ag", "relative_intensity": null, "raman_active": true, "kinetic_energy": "F 100%", "motion": "stretches Ni–F antisymmetrically"}, {"frequency_cm-1": 360, "symmetry": "Bu (⊥ b)", "relative_intensity": 91, "raman_active": false, "kinetic_energy": "F 79%, Ni 18%", "motion": "stretches Ni–F antisymmetrically"}, {"frequency_cm-1": 368, "symmetry": "Au (∥ b)", "relative_intensity": 0, "raman_active": false, "kinetic_energy": "F 73%, Ni 26%", "motion": "stretches Ni–F antisymmetrically"}, {"frequency_cm-1": 373, "symmetry": "Bg", "relative_intensity": null, "raman_active": true, "kinetic_energy": "F 100%", "motion": "stretches Ni–F antisymmetrically"}, {"frequency_cm-1": 382, "symmetry": "Bu (⊥ b)", "relative_intensity": 26, "raman_active": false, "kinetic_energy": "F 79%, Ni 19%", "motion": "stretches Ni–F antisymmetrically"}, {"frequency_cm-1": 382, "symmetry": "Au (∥ b)", "relative_intensity": 100, "raman_active": false, "kinetic_energy": "F 76%, Ni 22%", "motion": "stretches Ni–F antisymmetrically"}, {"frequency_cm-1": 414, "symmetry": "Bu (⊥ b)", "relative_intensity": 67, "raman_active": false, "kinetic_energy": "F 76%, Ni 22%", "motion": "stretches Ni–F antisymmetrically"}, {"frequency_cm-1": 416, "symmetry": "Au (∥ b)", "relative_intensity": 27, "raman_active": false, "kinetic_energy": "F 74%, Ni 24%", "motion": "stretches Ni–F antisymmetrically"}, {"frequency_cm-1": 455, "symmetry": "Bg", "relative_intensity": null, "raman_active": true, "kinetic_energy": "F 100%", "motion": "stretches Ni–F symmetrically"}, {"frequency_cm-1": 457, "symmetry": "Ag", "relative_intensity": null, "raman_active": true, "kinetic_energy": "F 100%", "motion": "stretches Ni–F symmetrically"}]}, "structure": {"cell": {"a": 5.79, "b": 5.989, "c": 10.022, "beta": 123.95}, "sites": [["Ag", "4e", 0.2725, 0.059, 0.7518], ["Sr", "2a", 0, 0, 0], ["Ni", "2d", 0.5, 0, 0.5], ["F", "4e", 0.1535, 0.0567, 0.277], ["F", "4e", 0.2845, 0.6786, 0.0626], ["F", "4e", 0.4025, 0.2217, 0.072]], "relaxed_in": "r²SCAN+U (U = 2.4 eV on Ni)", "starting_structure": "a calculated one from the Alexandria database"}, "ground_state": {"method": "r²SCAN+U", "program": "dft", "energy_above_hull_meV_per_atom": 62, "magnetic_order": "ferromagnetic", "kind_of_order_is_decided_in_this_method": false}, "notes_on_the_results": {"notes": ["The second strongest line, at 360 cm⁻¹, is 91% as strong as the strongest, so a small error could make them change places.", "The Born charges, as means over directions and each element's atoms, are 1.33 for Ag, 2.57 for Sr, 2.11 for Ni and −1.22 for F. A line's dipole needn't follow from the mean Born charges, since their principal values run from −1.55 to −0.92 for F.", "The remaining notes are on the crystal's structure and ground state.", "The magnetic order is undecided, since the lowest states are too close to rank with confidence."]}, "run_times": {"this_property": ["r²SCAN+U finite-difference Γ-point phonons with their ground state (20 atoms, 60 k-points, spin-polarised): 14 min on 16 vCPUs (Intel Xeon).", "r²SCAN+U single point with Berry-phase polarisation, 31 runs (20 atoms, 100 k-points, spin-polarised): 35 to 94 s each on 16 vCPUs (Intel Xeon), summing to 30 min.", "HSE06 single point (20 atoms, 18 k-points, spin-polarised): 59 s on 16 vCPUs (Intel Xeon).", "HSE06 DFPT permittivity and Born charges with their ground state (20 atoms, 18 k-points, further k-points of its own for the field's response, spin-polarised): 7.5 min on 32 vCPUs (Intel Xeon).", "Together these used 16 vCPU-hours."]}}